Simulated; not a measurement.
{"formula": "Zr4Co2AsP", "space_group": "Pm", "property": "magnetic moments under pressure", "method": {"name": "r²SCAN, from cells of slightly less and more volume with the shape and atoms relaxed, at 0 K", "program": "dft", "known_error": "In our tests of r²SCAN on three strongly magnetic metals, the net moment's fall with pressure was within 12% of the measured one in two of them, but three times too small in YFe₂, and in 29 crystals whose d ln m/d ln V was 1 or more, another meta-GGA found no magnetic order in half, and typically differed by a factor of two in the rest."}, "notes": ["The remaining notes are on the crystal's structure and ground state.", "r²SCAN puts the magnetic metals Cr, Fe and Co too low in energy beside many of their compounds, so one that has been made can seem unstable, most of all where that element is among its competing phases.", "r²SCAN can give a metal moments that are too large, or that the real one lacks, and can choose the wrong order."], "structure": {"cell": {"a": 5.295, "b": 3.67, "c": 7.532, "beta": 109.87}, "sites": [["Zr", "1a", 0, 0, 0], ["Zr", "1a", 0.4805, 0, 0.4915], ["Zr", "1b", 0.0789, 0.5, 0.656], ["Zr", "1b", 0.5432, 0.5, 0.1245], ["Co", "1a", 0.4184, 0, 0.8546], ["Co", "1b", 0.1504, 0.5, 0.2745], ["As", "1a", 0.9112, 0, 0.3579], ["P", "1b", 0.6378, 0.5, 0.7789]], "relaxed_in": "r²SCAN", "starting_structure": "a calculated one from the Open Quantum Materials Database"}, "values": {"log_moment_slope_with_log_volume": 5.11, "hydrostatic_bulk_modulus_GPa": 142}, "ground_state": {"method": "r²SCAN", "program": "dft", "energy_above_hull_meV_per_atom": 25, "magnetic_order": "antiferromagnetic"}, "notes_on_the_results": {"notes": ["With 2% less and more volume (steps of 0.02 in ln V), and the shape and atoms relaxed, in the same magnetic order, the pressure changes by +2.96 and −2.72 GPa, which is a bulk modulus of 142 GPa. Each 1% of volume changes a by 0.29%, b by 0.31% and c by 0.36%, and the angles too.", "The integral of the spin density's size, which is 0.35 μB per atom, changes by −10.94% when squeezed and by +9.52% when stretched, so d ln m/d ln V is 5.11."]}, "run_times": {"this_property": ["r²SCAN relaxation in a fixed cell, 9 runs (16 atoms, 336 k-points, spin-polarised): from 2.1 min to 4.4 min (both of those: 4 steps) on 16 vCPUs (AMD EPYC), summing to 30 min."]}}